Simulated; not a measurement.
{"formula": "SrCa2Sb2", "space_group": "P-3m1", "property": "phonon spectrum", "method": {"name": "harmonic phonons by finite displacements in r²SCAN+rVV10", "program": "The DFT code for the forces and phonopy 4.13 for the interpolation, with our own scripts for the force constants and sums", "known_error": "In our tests of r²SCAN on insulators without moments, the highest optical frequency at Γ, without any longitudinal shift, was typically 1.3% from the measured one (91 crystals) and the entropy at 298 K 1.2% (62), with nine in ten within about 6 and 4%, but one soft polar mode was 30% too low."}, "notes": ["The force constants are from frozen waves at 8 distinct wavevectors, on a superlattice that is at least 15 Å across.", "The LO–TO splitting is from Born charges and ε∞ found by perturbation theory with r²SCAN.", "The optical frequencies at Γ are without the shift of the longitudinal modes.", "The sums over the modes are given whether or not the crystal survives to each temperature, and leave out anharmonicity and thermal expansion.", "An instability between the calculated wavevectors could be missed, as could a weak one to a uniform strain.", "The Debye temperature is that of a Debye spectrum with the same mean frequency, and can lie far from the usual one, which rests on the sound waves.", "The dispersion's lines are in the reciprocal axes of the conventional cell, and run from Γ up to the wave that doubles the primitive cell. A point with * is interpolated, which is least sure for the lowest branches, and can make a real mode imaginary. At ζ = 0 the longitudinal modes have their shift for that direction.", "The values leave out spin–orbit coupling.", "The remaining notes are on the crystal's structure and ground state.", "The gap in r²SCAN+rVV10 is typically 20 to 30% too narrow, by our tests."], "values": {"has_imaginary_modes": false, "highest_frequency_cm-1": 223, "optical_frequencies_at_gamma_cm-1": [76, 76, 96, 96, 106, 112, 165, 166, 184, 184, 196, 196], "highest_longitudinal_frequency_at_gamma_cm-1": 215, "frequencies_at_zone_boundary_cm-1": {"L": [46, 58, 76, 83, 84, 88, 102, 110, 116, 142, 154, 181, 198, 205, 223], "A": [49, 49, 53, 53, 58, 78, 101, 101, 134, 170, 185, 185, 188, 196, 196], "M": [55, 73, 77, 78, 90, 91, 96, 106, 113, 150, 154, 179, 200, 206, 207]}, "dispersion_cm-1": {"(ζ, 0, 0)": {"ζ = 0": [0, 0, 0, 76, 76, 97, 106, 108, 112, 165, 166, 184, 196, 196, 215], "ζ = 1/8*": [20, 24, 37, 78, 81, 95, 100, 110, 111, 161, 164, 184, 197, 199, 215], "ζ = 1/4*": [37, 47, 69, 81, 89, 91, 92, 106, 112, 155, 159, 183, 198, 202, 213], "ζ = 3/8*": [50, 64, 80, 81, 88, 91, 94, 105, 112, 151, 155, 180, 200, 204, 210], "ζ = 1/2": [55, 73, 77, 78, 90, 91, 96, 106, 113, 150, 154, 179, 200, 206, 207]}, "(ζ, ζ, 0)": {"ζ = 0": [0, 0, 0, 76, 76, 97, 106, 108, 112, 165, 166, 184, 196, 196, 215], "ζ = 1/6": [44, 53, 76, 83, 89, 89, 92, 105, 112, 154, 156, 182, 199, 202, 212], "ζ = 1/4*": [59, 70, 78, 87, 91, 93, 94, 103, 111, 150, 152, 180, 201, 202, 207], "ζ = 1/3": [65, 76, 76, 90, 90, 92, 100, 107, 107, 150, 150, 180, 202, 202, 202], "ζ = 1/2": [55, 73, 77, 78, 90, 91, 96, 106, 113, 150, 154, 179, 200, 206, 207]}, "(0, 0, ζ)": {"ζ = 0": [0, 0, 0, 76, 76, 97, 97, 106, 134, 166, 184, 184, 190, 196, 196], "ζ = 1/8*": [14, 14, 17, 74, 74, 97, 97, 103, 134, 167, 184, 184, 189, 196, 196], "ζ = 1/4*": [27, 27, 33, 69, 69, 96, 99, 99, 134, 168, 185, 185, 189, 196, 196], "ζ = 3/8*": [40, 40, 49, 61, 61, 85, 100, 100, 134, 169, 185, 185, 188, 196, 196], "ζ = 1/2": [49, 49, 53, 53, 58, 78, 101, 101, 134, 170, 185, 185, 188, 196, 196]}}, "density_of_states": {"bin_width_cm-1": 20, "percent_of_modes": [0, 2, 8, 13, 21, 14, 0, 11, 3, 11, 13, 0]}, "mean_frequency_cm-1": 123, "mean_frequency_by_element_cm-1": {"Sr": 93, "Ca": 166, "Sb": 96}, "debye_temperature_of_the_mean_frequency_K": 237, "widest_gap_cm-1": 8, "branch_groups": [{"branches": 9, "range_cm-1": [0, 134], "kinetic_energy_percent": {"Sb": 57, "Sr": 31, "Ca": 11}}, {"branches": 6, "range_cm-1": [142, 223], "kinetic_energy_percent": {"Ca": 83, "Sb": 14}}], "zero_point_energy_meV_per_atom": 23.0, "vibrational_free_energy_meV_per_atom": {"50 K": 22, "100 K": 16, "200 K": -10, "298 K": -47, "600 K": -205, "1000 K": -474}, "vibrational_entropy_J_per_K_mol_atoms": {"50 K": 6.2, "100 K": 16.7, "200 K": 31.6, "298 K": 41.0, "600 K": 58.1, "1000 K": 70.8}, "isochoric_heat_capacity_J_per_K_mol_atoms": {"50 K": 11.0, "100 K": 19.0, "200 K": 23.1, "298 K": 24.1, "600 K": 24.7, "1000 K": 24.9}, "isochoric_specific_heat_at_298_K_J_per_g_K": 0.293, "mean_on_site_force_constant_N_per_m": {"Sr": 48, "Ca": 71, "Sb": 79}, "rms_displacement_along_one_axis_at_298_K_Å": {"Sr": 0.118, "Ca": 0.117, "Sb": 0.109}, "rms_displacement_along_one_axis_at_0_K_Å": {"Sr": 0.048, "Ca": 0.055, "Sb": 0.042}, "rms_displacement_by_axis_at_298_K_Å": {"Sr": {"c": 0.113, "perpendicular to c": 0.121}, "Ca": {"c": 0.126, "perpendicular to c": 0.112}, "Sb": {"c": 0.117, "perpendicular to c": 0.105}}}, "structure": {"cell": {"a": 5.117, "c": 7.925}, "sites": [["Sr", "1a", 0, 0, 0], ["Ca", "2d", "1/3", "2/3", 0.3538], ["Sb", "2d", "1/3", "2/3", 0.7624]], "relaxed_in": "r²SCAN+rVV10", "starting_structure": "a calculated one, made by putting other elements into a structure from the Materials Project or the Crystallography Open Database and relaxing it with the learned potential PET-OMat"}, "ground_state": {"method": "r²SCAN+rVV10", "program": "dft", "energy_above_hull_meV_per_atom": 0, "magnetic_order": "none"}, "notes_on_the_results": {"notes": ["The zone's boundary is listed only where a wave doubles the cell. The softest mode there has 62% of its kinetic energy on Sb, 20% on Sr and 18% on Ca."]}, "run_times": {"this_property": ["r²SCAN+rVV10 single point, 7 runs (5 atoms, 144 k-points): 8 to 18 s each on 4 vCPUs (AMD EPYC), summing to 1.9 min.", "r²SCAN+rVV10 single point, 30 runs: from 10 s (10 atoms, 72 k-points) to 42 s (30 atoms, 24 k-points) on 16 vCPUs (AMD EPYC), summing to 10 min.", "r²SCAN DFPT permittivity and Born charges with their ground state (5 atoms, 108 k-points, further k-points of its own for the field's response): 24 s on 4 vCPUs (AMD EPYC).", "phonopy, phonon spectrum and thermal properties from given force constants (5 atoms): 2 s on 4 vCPUs (AMD EPYC).", "phonopy, phonon density of states from given force constants (5 atoms): 1 s on 4 vCPUs (AMD EPYC).", "phonopy, phonon dispersion from given force constants (5 atoms): 2 s on 4 vCPUs (AMD EPYC).", "Together these used 3.0 vCPU-hours."]}}